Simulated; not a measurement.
{"formula": "Sc3Co2Ge3", "space_group": "Cmcm", "property": "magnetic moments under pressure", "method": {"name": "r²SCAN, from cells of slightly less and more volume with the shape and atoms relaxed, at 0 K", "program": "dft", "known_error": "In our tests of r²SCAN on three strongly magnetic metals, the net moment's fall with pressure was within 12% of the measured one in two of them, but three times too small in YFe₂, and in 29 crystals whose d ln m/d ln V was 1 or more, another meta-GGA found no magnetic order in half, and typically differed by a factor of two in the rest."}, "notes": ["The remaining notes are on the crystal's structure and ground state.", "r²SCAN puts the magnetic metals Cr, Fe and Co too low in energy beside many of their compounds, so one that has been made can seem unstable, most of all where that element is among its competing phases.", "r²SCAN can give a metal moments that are too large, or that the real one lacks, and can choose the wrong order."], "values": {"log_moment_slope_with_log_volume": 2.18, "hydrostatic_bulk_modulus_GPa": 115}, "structure": {"cell": {"a": 4.029, "b": 9.962, "c": 13.129}, "sites": [["Sc", "4c", 0, 0.1429, 0.25], ["Sc", "8f", 0, 0.4179, 0.1108], ["Co", "8f", 0, 0.2873, 0.5874], ["Ge", "4c", 0, 0.8413, 0.25], ["Ge", "8f", 0, 0.116, 0.0429]], "relaxed_in": "r²SCAN", "starting_structure": "a measured one from the Crystallography Open Database"}, "ground_state": {"method": "r²SCAN", "program": "dft", "energy_above_hull_meV_per_atom": 12, "magnetic_order": "antiferromagnetic"}, "notes_on_the_results": {"notes": ["With 2% less and more volume (steps of 0.02 in ln V), and the shape and atoms relaxed, in the same magnetic order, the pressure changes by +2.41 and −2.20 GPa, which is a bulk modulus of 115 GPa. Each 1% of volume changes a by 0.30%, b by 0.37% and c by 0.34%.", "The integral of the spin density's size, which is 0.37 μB per atom, changes by −4.44% when squeezed and by +4.27% when stretched, so d ln m/d ln V is 2.18."]}, "run_times": {"this_property": ["r²SCAN relaxation in a fixed cell, 6 runs (32 atoms, 168 k-points, spin-polarised): from 70 s (2 steps) to 2.7 min (4 steps) on 16 vCPUs (AMD EPYC), summing to 12 min."]}}